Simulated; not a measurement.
{"what": "The least recoil energy that knocks AlF off a surface, as in sputtering and in the ion step of plasma atomic layer etching", "surface": "fluorinated α-Al₂O₃(0001), with 15.3 bridging F per nm², then modified (O replaced by 2 F: 3 in the cell, or 2.2 per nm²)", "kick": "It's given to the group AlF, led by its Al, along the outward normal. All its atoms get the same velocity, whereas a real collision usually hits one. Of a recoil of the Al alone, only 59% would be the motion of the group as a whole, so its threshold could be quite different.", "series": "Other records change the material, its ending, the modifier, its coverage, the kicked atoms or the angle.", "method": "Born–Oppenheimer molecular dynamics in plane-wave PAW DFT, with r²SCAN in VASP, a cutoff of 400 eV and no dipole correction. It has Γ alone, Gaussian smearing of 0.08 eV, whose free energy it follows, and the PAW files Al, F and O.", "search": "The kicked atoms are given one common velocity, and the rest start still, at 0 K. Velocity Verlet moves them on VASP's forces, with no thermostat and a time step that keeps each move under about 0.1 Å. As bonds stretch, the electrons are solved again from spin-polarised starts, and a lower state is taken. A trial near the threshold then goes back to about where that state became the lower. The energy that it still gains is added to the outward motion of the kicked atoms and their ligands. A trial ends once the leading atom has turned back, or has come clear, with whatever it carries, by 2.5 Å more than the covalent radii's sum and at least 4 Å, or by 0.8 Å less once it's over the whole slab and pulled by under 0.2 eV/Å. One that does neither in 1.6 ps or 700 steps, or that nears the slab's next image, counts as not leaving. One that is clear counts as leaving if it has energy to spare. That is its kinetic energy along the normal, less the binding that remains and the numerical drift of the total energy, of which a hot molecule, or one with atoms that weren't kicked, is charged only its rise's share. The binding comes from the slab and the fragment calculated apart, each neutral and as it stands. Kicks are tried until one that takes it off and one that doesn't lie within 6%. That assumes that a stronger kick never does less, which can fail where the atom runs into others or can take them with it. Where that seemed likely, a weaker kick was tried too.", "limits": "This is one site and one direction, and counts only the first flight. What leaves is taken to be neutral, and the electrons stay in their lowest state that was found. Their total spin is free to change, which a real flight may be too quick for, and would then cost more. There are no vibrations, which would spread the threshold, and no spin–orbit coupling, which would lower it for a heavy open-shell atom. It isn't the ion energy at which sputtering begins, since an ion passes on only part of its energy, and that has to be turned outwards.", "check_against_measurements": "Three thresholds in r²SCAN were checked against electron-beam damage. A threshold's largest part is the energy to free an atom, which was checked by 24 elements' cohesive energies, without zero-point or spin–orbit terms. In r²SCAN those are a mean of 0.36 eV (6%) off, and the differences between elements 0.51 eV (25%), of which 94% have the right sign. The three thresholds meet the marks that were set beforehand, and those differences miss theirs, of 20%. Neither check has a surface of this sort, so it's unchecked.", "slab": "Al₄₂F₄₈O₃₉, over 137 Å². The slab was cut from the bulk crystal, with 4 Al–O₃–Al layers, of which the lowest is held. Each outer Al and its three O were replaced by three F. Its back has the same ending, which is held too. The modified layer is the lowest, in r²SCAN+rVV10 in our DFT code, of those that learned potentials proposed after 5,948 trial structures. A plasma leaves a layer that is less ordered, and often thicker. Its lattice is r²SCAN+rVV10's, from our DFT code. Its free atoms were relaxed in r²SCAN in VASP, to a largest force of 0.04 eV/Å.", "threshold_in_r²SCAN": {"eV": 13.0, "between_eV": [12.67, 13.36], "found": "where the spare energy vanishes, by interpolation", "the_Al_leaves_just_above_it_as": "AlF₂"}, "the_kicked_atoms": {"about": "In r²SCAN, before the kick. Bonds are judged by distance, up to 1.25 times the covalent radii's sum, but none is counted between a compound's cations, and only one for an H on a non-metal. Bader's charges scatter by about 0.1 e between like atoms.", "kicked_mass_Da": 46.0, "depth_of_the_Al_under_the_highest_atom_Å": 1.34, "bonds_to_the_rest_Å": {"Al–F": [1.77, 1.79, 1.8, 1.83]}, "bonds_within_the_group_Å": {"Al–F": [1.64]}, "Bader_charges_e": {"the_kicked_Al": 2.54, "the_whole_group": 1.71, "mean_of_the_atoms_that_hold_it": {"F": -0.86}}, "the_slab's_gap_on_these_k_points_eV": 6.69}, "frozen_removal_energy": {"about": "The energy to take the kicked atoms far away with every atom frozen, theirs and the slab's, as single points on the r²SCAN structure. The slab and the free atoms are each neutral, and each the lowest that a few starting spins led to. The other methods start from r²SCAN's electronic states, and only rVV10 has long-range dispersion. Nothing relaxes, so it's more than a desorption energy.", "eV": {"r²SCAN": 13.53, "r²SCAN+rVV10": 13.67, "PBEsol": 12.64, "RPBE": 11.49, "HSE06": 13.96}, "the_methods": "agree that it costs energy", "spread_eV": 2.47, "spread_%_of_r²SCAN's": 18.3, "moments_in_r²SCAN_μB": {"free AlF": 0, "the slab that is left": 2.0}}, "trials_in_r²SCAN": [{"kick_eV": 9.36, "outcome": "the Al turned back", "after_fs": 325, "steps_calculated": 121, "highest_rise_of_the_group's_centre_Å": 3.16, "drift_of_the_total_energy_%_of_the_kick": 3.9}, {"kick_eV": 12.67, "outcome": "AlF₂ comes clear, but would fall back", "after_fs": 228, "steps_calculated": 106, "highest_rise_of_the_group's_centre_Å": 4.98, "kinetic_energy_along_the_normal_eV": 0.34, "binding_that_remains_eV": 1.51, "spare_eV": -1.02, "gained_by_changes_of_spin_state_eV": 0.03, "drift_of_the_total_energy_%_of_the_kick": -2.2}, {"kick_eV": 13.36, "outcome": "AlF₂ leaves", "after_fs": 130, "steps_calculated": 69, "highest_rise_of_the_group's_centre_Å": 4.79, "kinetic_energy_along_the_normal_eV": 2.03, "binding_that_remains_eV": 1.0, "spare_eV": 1.15, "gained_by_changes_of_spin_state_eV": 0.03, "drift_of_the_total_energy_%_of_the_kick": -1.1}, {"kick_eV": 13.76, "outcome": "AlF₂ leaves", "after_fs": 118, "steps_calculated": 72, "highest_rise_of_the_group's_centre_Å": 4.76, "kinetic_energy_along_the_normal_eV": 2.69, "binding_that_remains_eV": 1.0, "spare_eV": 1.75, "gained_by_changes_of_spin_state_eV": 0.03, "drift_of_the_total_energy_%_of_the_kick": -0.5}, {"kick_eV": 19.23, "outcome": "AlF₂ leaves", "after_fs": 80, "steps_calculated": 62, "highest_rise_of_the_group's_centre_Å": 4.9, "kinetic_energy_along_the_normal_eV": 7.74, "binding_that_remains_eV": 0.95, "spare_eV": 6.86, "gained_by_changes_of_spin_state_eV": 0.03, "drift_of_the_total_energy_%_of_the_kick": -0.4}], "the_slowest_flight_that_left": {"about": "In r²SCAN, after the kick of 13.36 eV. The rise, the kinetic energy and the pull are along the normal, for the centre of mass of the kicked atoms with any ligands that hung on them, less any that have broken away. Their moment is that within the PAW spheres, which hold only part of it.", "columns": ["fs", "rise_Å", "kinetic_energy_eV", "the_cell's_potential_energy_eV", "pull_back_eV_per_Å", "moment_μB"], "rows": [[7.25, 0.53, 11.69, 1.61, 5.13, 0.0], [14.82, 1.03, 9.0, 3.89, 5.45, 0.0], [23.25, 1.51, 6.42, 5.79, 5.29, 0.0], [35.69, 2.07, 3.73, 6.57, 4.0, 0.0], [48.05, 2.52, 3.26, 7.16, -2.45, 0.0], [61.67, 3.05, 3.2, 7.51, 2.65, 0.0], [77.43, 3.55, 1.82, 8.79, 2.13, 0.0], [97.37, 4.05, 1.33, 8.81, 0.09, 0.04], [118.1, 4.54, 1.16, 9.08, 1.44, 0.16]], "hardest_pull_eV_per_Å": 5.56, "at_a_rise_of_Å": 1.11, "as_AlF₂_comes_clear": {"angle_from_the_normal_deg": 18, "kinetic_energy_of_its_sideways_motion_eV": 0.21, "kinetic_energy_of_its_rotation_and_vibration_eV": 1.22, "kinetic_energy_of_the_slab_eV": 1.07, "largest_move_of_an_atom_of_the_slab_Å": 1.45}}, "tests_of_the_method": {"The frozen removal energy in r²SCAN on a shifted 2×2 mesh": {"eV": 13.53, "difference_eV": 0.0, "difference_%": 0.0}}, "structure": {"about": "In Å, with atoms counted from 0.", "cell": [[12.576, 0.0, 0.0], [-6.288, 10.891, 0.0], [0.0, 0.0, 22.9]], "symbols": ["F", "F", "F", "F", "F", "F", "F", "F", "F", "F", "F", "F", "F", "F", "F", "F", "F", "F", "F", "F", "F", "Al", "Al", "Al", "Al", "Al", "Al", "Al", "Al", "Al", "Al", "Al", "Al", "Al", "Al", "O", "O", "O", "O", "O", "O", "O", "O", "O", "O", "O", "O", "O", "O", "O", "O", "O", "O", "O", "O", "O", "Al", "Al", "Al", "Al", "Al", "Al", "Al", "Al", "Al", "Al", "Al", "Al", "Al", "Al", "O", "O", "O", "O", "O", "O", "O", "O", "O", "O", "O", "O", "O", "O", "O", "Al", "Al", "Al", "Al", "Al", "Al", "Al", "Al", "Al", "Al", "Al", "Al", "Al", "Al", "F", "F", "F", "F", "F", "F", "F", "F", "F", "F", "F", "F", "F", "F", "F", "F", "F", "F", "F", "F", "F", "F", "O", "O", "F", "F", "O", "F", "F", "F"], "positions": [[10.91, 0.64, 2.0], [2.077, 10.684, 2.0], [-0.618, 2.905, 2.0], [9.472, 2.679, 2.0], [0.489, 5.791, 2.0], [-2.563, 5.307, 2.0], [4.082, 8.903, 2.0], [4.981, 4.235, 2.0], [-1.516, 7.573, 2.0], [-4.002, 7.347, 2.0], [5.521, 6.863, 2.0], [2.975, 6.017, 2.0], [6.568, 9.129, 2.0], [-0.409, 10.459, 2.0], [1.928, 3.751, 2.0], [-3.462, 9.975, 2.0], [7.466, 4.461, 2.0], [6.419, 2.195, 2.001], [1.03, 8.419, 2.001], [3.873, 1.349, 2.001], [1.388, 1.123, 2.001], [3.594, 10.373, 2.824], [4.492, 5.705, 2.824], [0.001, 7.261, 2.824], [-4.49, 8.817, 2.824], [8.984, 4.149, 2.824], [5.391, 1.038, 2.824], [0.899, 2.593, 2.824], [10.773, 2.088, 3.135], [-2.707, 6.733, 3.156], [5.41, 8.282, 3.168], [1.789, 5.175, 3.139], [0.893, 9.858, 3.145], [2.705, 0.518, 3.145], [6.299, 3.65, 3.161], [4.189, 7.168, 4.076], [2.282, 2.111, 4.072], [7.889, 3.154, 4.021], [6.973, 7.864, 4.102], [9.614, 0.918, 4.067], [4.285, 0.082, 4.063], [-0.224, 1.646, 4.059], [-4.769, 10.265, 4.064], [-1.11, 6.301, 4.072], [2.496, 9.408, 4.073], [0.619, 4.033, 4.071], [-0.259, 8.7, 4.07], [5.117, 2.483, 4.069], [10.381, 3.658, 4.062], [4.99, 9.888, 4.103], [5.866, 5.243, 4.073], [6.782, 0.548, 4.063], [-3.077, 8.361, 4.027], [1.371, 6.753, 4.057], [8.718, 5.584, 4.063], [3.365, 4.748, 4.071], [8.072, 1.568, 4.882], [-0.91, 4.668, 4.892], [2.633, 7.746, 4.831], [3.601, 3.109, 4.889], [-1.779, 9.341, 4.885], [0.02, 0.051, 4.843], [7.24, 6.193, 5.089], [8.984, 4.134, 5.411], [-0.037, 7.255, 5.442], [5.402, 1.046, 5.429], [0.903, 2.607, 5.436], [4.482, 5.687, 5.382], [3.59, 10.432, 5.379], [-4.416, 8.766, 5.367], [0.215, 5.63, 6.255], [-2.297, 5.134, 6.252], [1.091, 0.943, 6.239], [3.015, 6.381, 6.273], [9.222, 2.485, 6.23], [-1.536, 7.894, 6.246], [11.209, 0.403, 6.282], [3.876, 1.676, 6.239], [-0.619, 3.214, 6.256], [1.338, 8.248, 6.231], [6.713, 2.034, 6.24], [2.21, 3.6, 6.252], [8.374, 0.098, 6.234], [4.703, 4.095, 6.249], [8.322, 7.229, 6.182], [10.784, 2.074, 7.184], [1.785, 5.175, 7.181], [-2.867, 6.711, 7.181], [2.708, 0.514, 7.147], [5.387, 8.211, 9.595], [0.899, 9.858, 7.149], [6.356, 3.737, 7.133], [3.632, 3.118, 7.486], [-0.933, 4.693, 7.492], [2.714, 7.752, 7.499], [-1.802, 9.296, 7.475], [8.08, 1.571, 7.476], [-0.025, -0.04, 7.516], [7.197, 6.023, 9.454], [3.101, 4.58, 8.322], [-1.921, 3.497, 8.328], [0.592, 4.373, 8.325], [-2.853, 8.178, 8.323], [2.587, 1.946, 8.303], [1.668, 6.622, 8.326], [-1.466, 6.143, 8.313], [-4.768, 10.539, 8.275], [9.6, 1.228, 8.308], [5.402, 9.662, 8.479], [-0.261, 9.011, 8.297], [7.073, 0.391, 8.307], [-2.281, 10.783, 8.298], [-0.494, 1.434, 8.333], [2.259, 9.259, 8.266], [7.006, 7.777, 8.942], [5.157, 2.843, 8.296], [7.625, 3.049, 8.308], [8.624, 5.894, 8.394], [6.184, 5.099, 8.364], [5.739, 6.648, 6.154], [4.124, 7.542, 8.542], [-0.678, 10.294, 6.236], [-3.184, 9.827, 6.222], [0.364, -1.406, 6.206], [3.753, 8.793, 6.225], [7.474, 4.692, 6.139], [7.896, 5.403, 10.806], [5.643, 6.583, 10.29], [5.003, 9.071, 10.938]], "held_atoms": [0, 1, 2, 3, 4, 5, 6, 7, 8, 9, 10, 11, 12, 13, 14, 15, 16, 17, 18, 19, 20, 21, 22, 23, 24, 25, 26, 27], "kicked_atoms": [89, 128], "direction_of_the_kick": [0, 0, 1], "moves_of_over_0.2_Å_by_the_end_of_the_trial_at_13.36_eV": {"Al 89": [0.25, -1.1, 4.81], "Al 91": [-0.01, 0.14, 0.16], "Al 94": [0.25, -0.07, 0.3], "Al 97": [-0.16, 0.0, 0.35], "Al 98": [-0.01, 0.08, 0.39], "F 108": [-0.21, 0.38, 0.49], "F 112": [0.09, 0.22, -0.01], "F 114": [-0.02, -0.12, 1.44], "F 115": [-0.01, 0.18, 0.1], "F 117": [-0.03, 0.37, 0.35], "F 118": [0.13, 0.29, 0.08], "F 120": [0.1, -0.28, 0.21], "F 126": [-0.59, -0.41, 0.23], "F 127": [-1.68, 0.43, 3.63], "F 128": [1.36, -1.26, 4.75]}}, "run_times": ["r²SCAN relaxation in VASP (129 atoms): 529 s on 32 vCPUs (Intel Xeon).", "single point in VASP (r²SCAN), 8 runs (126 to 129 atoms): 125 to 2,754 s each on 32 vCPUs (AMD EPYC, Intel Xeon).", "single points of a free atom or molecule in VASP, in several spin states (r²SCAN), 5 runs (2 to 3 atoms): 36 to 118 s each on 16 vCPUs (AMD EPYC, Intel Xeon).", "a leg of a r²SCAN trajectory in VASP, 15 runs (129 atoms): 1,961 to 6,511 s each on 32 vCPUs (AMD EPYC, Intel Xeon).", "single points in VASP (r²SCAN, r²SCAN+rVV10, PBEsol, RPBE), 2 runs (127 to 129 atoms): 207 to 799 s each on 32 vCPUs (AMD EPYC).", "single points of a free atom or molecule in VASP, in several spin states (r²SCAN, r²SCAN+rVV10, PBEsol, RPBE) (2 atoms): 95 s on 16 vCPUs (AMD EPYC).", "r²SCAN single point in VASP, with Bader's charges by critic2 (129 atoms): 134 s on 32 vCPUs (Intel Xeon).", "single points in VASP (r²SCAN, HSE06), 2 runs (127 to 129 atoms): 670 to 3,141 s each on 32 vCPUs (AMD EPYC).", "single points of a free atom or molecule in VASP, in several spin states (r²SCAN, HSE06) (2 atoms): 34 s on 16 vCPUs (AMD EPYC)."]}